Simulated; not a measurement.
{"formula": "Cu2AlSe2S", "space_group": "Cc", "property": "relaxed structure and formation energy", "method": {"name": "r²SCAN", "program": "dft", "known_error": "On compounds other than oxides and halides in our tests, it missed measured formation enthalpies by 0.06 eV per atom and volumes by 1.6% on average. Its competing phases and elements may have used any of our builds. Put on one zero, their energies agreed within 0.13 meV per atom in nine of ten, but about one magnetic run in fifty ended in another state."}, "notes": ["A learned potential took the relaxation's first steps, and DFT finished it. No distortion of lower symmetry was looked for, except any that an order of spins or orbitals brings, so the crystal may be unstable against one.", "The hull is built from a list of measured and predicted phases of these elements, in the same method. Most of those were relaxed by a learned potential and then loosely by DFT, which in a few left the potential's cell as it was.", "In our tests the cohesive energies of 22 transition metals missed by 0.4 eV per atom on average, and a compound carries its elements' errors in proportion.", "The states at the Fermi level are averaged over about 0.1 eV.", "A label such as Cu1 counts that element's sites, in the structure's order.", "The formation energy is relative to fcc Cu, fcc Al, trigonal Se and orthorhombic S₈.", "Our list of phases has no other structure of this formula, so none was compared."], "structure": {"cell": {"a": 6.673, "b": 11.565, "c": 6.614, "beta": 108.83}, "sites": [["Cu", "4a", 0, 0.091, 0], ["Cu", "4a", 0.0324, 0.2493, 0.4837], ["Al", "4a", 0.0195, 0.4101, 0.0085], ["Se", "4a", 0.389, 0.0853, 0.1226], ["Se", "4a", 0.3967, 0.4146, 0.1218], ["S", "4a", 0.3915, 0.2482, 0.6235]], "relaxed_in": "r²SCAN", "before_relaxation": {"source": "a calculated one from the Open Quantum Materials Database", "space_group": "Cc", "cell": {"a": 6.733, "b": 11.622, "c": 6.664, "beta": 109.15}, "sites": [["Cu", "4a", 0, 0.0906, 0], ["Cu", "4a", 0.0301, 0.2503, 0.4845], ["Al", "4a", 0.0181, 0.4088, 0.0103], ["Se", "4a", 0.387, 0.0849, 0.1229], ["Se", "4a", 0.3954, 0.4141, 0.1215], ["S", "4a", 0.389, 0.2494, 0.6239]]}}, "values": {"formation_energy_eV_per_atom": -0.626, "energy_above_hull_meV_per_atom": 18, "cohesive_energy_eV_per_atom": 3.86, "band_gap_eV": 0.0, "states_at_fermi_level_per_eV_per_atom": 0.53, "unenhanced_sommerfeld_coefficient_mJ_per_K2_per_mol_of_atoms": 1.25, "density_g_per_cm3": 4.73, "volume_Å3_per_atom": 20.13, "magnetic_order": "none", "dimensions_of_bonding": 3, "is_polar": true, "nearest_neighbours_Å": {"Cu–S": 2.24, "Al–S": 2.25, "Cu–Se": 2.37, "Al–Se": 2.38}, "neighbours": {"Cu1": "1 S at 2.24 Å and 3 Se (1 at 2.37, 1 at 2.38 and 1 at 2.46 Å) [CuSSe₃ tetrahedron, angles 105 to 115°]", "Cu2": "2 S at 2.26 and 2.27 Å and 2 Se at 2.40 and 2.45 Å [CuS₂Se₂ tetrahedron, angles 103 to 117°]", "Al": "1 S at 2.25 Å and 3 Se (1 at 2.38 and 2 at 2.42 Å) [AlSSe₃ tetrahedron, angles 106 to 113°]", "Se1": "2 Al at 2.42 Å and 2 Cu at 2.45 and 2.46 Å", "Se2": "3 Cu (1 at 2.37, 1 at 2.38 and 1 at 2.40 Å) and 1 Al at 2.38 Å", "S": "3 Cu (1 at 2.24, 1 at 2.26 and 1 at 2.27 Å) and 1 Al at 2.25 Å"}, "shortest_distances_of_other_pairs_Å": {"Cu–Cu": 3.6, "Cu–Al": 3.63, "Al–Al": 3.91}, "lowest_mixture_of_other_formulas": [{"formula": "Cu2AlSe3", "space_group": "Cc", "share_of_atoms": 0.5, "formation_energy_eV_per_atom": -0.573, "structure_is_from": "OQMD"}, {"formula": "CuAlS2", "space_group": "I-42d", "share_of_atoms": 0.333, "formation_energy_eV_per_atom": -0.971, "structure_is_from": "the Materials Project"}, {"formula": "CuSe", "space_group": "P-3m1", "share_of_atoms": 0.167, "formation_energy_eV_per_atom": -0.203, "structure_is_from": "our own calculations"}], "energy_above_that_mixture_meV_per_atom": 18}, "notes_on_the_results": {"notes": ["Through its 3 Se and 1 S, Cu1 shares corners with 7 Cu (Cu–S/Se–Cu 106 to 111°) and 5 Al. Through its 2 Se and 2 S, Cu2 shares corners with 7 Cu (Cu–S/Se–Cu 106 to 117°) and 5 Al. Through its 3 Se and 1 S, Al shares corners with 10 Cu and 2 Al (Al–Se–Al 108°).", "No lower state came from starting with parallel or opposed spins."]}, "run_times": {"relaxation_and_ground_state": ["The learned potential PET-MAD, first guess at the structure, which DFT may not use (12 atoms): 13 s on 4 vCPUs (Intel Xeon).", "r²SCAN single point, 3 runs (12 atoms): from 24 s (135 k-points, light settings) to 34 s (160 k-points, light settings) on 4 vCPUs (AMD EPYC), summing to 83 s.", "r²SCAN single point, 9 runs: from 13 s (12 atoms, 135 k-points, spin-polarised, light settings) to 31 s (24 atoms, 80 k-points, spin-polarised, light settings) on 16 vCPUs (AMD EPYC), summing to 3.0 min.", "r²SCAN relaxation (12 atoms, 180 k-points, 5 steps): 24 s on 16 vCPUs (AMD EPYC).", "r²SCAN single point with band energies (12 atoms, 192 k-points, bands at 269 k-points): 34 s on 16 vCPUs (AMD EPYC).", "Together these used 70 vCPU-minutes."]}}